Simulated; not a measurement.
{"formula": "Nb7Ru6B8", "space_group": "P6/m", "property": "Mössbauer parameters", "of": {"nucleus": "99Ru"}, "method": {"name": "r²SCAN", "program": "dft", "known_error": "In our tests its isomer shifts missed 11 measured ones by 0.06 mm/s on average, of a range of 1.9."}, "notes": ["The parameters are for atoms at rest. Velocities are for the γ ray of 89.4 keV. The coupling is eQVzz, for the excited level's tabulated quadrupole moment Q of +231 mb (Stone, IAEA, INDC(NDS)-0833, 2021).", "The isomer shift is against Ru metal, from the density at the nucleus by a straight line that is fitted to the measured shifts of 11 sites. Four of those are complex ions, which we calculated in salts of our own choice. We haven't compared this nucleus's calculated couplings with measured ones.", "Where the asymmetry is near 1, the signs and Vzz's axis say little."], "values": {"sites": {"Ru": {"isomer_shift_mm_per_s": -0.14, "quadrupole_coupling_mm_per_s": 0.57, "Vzz_1e21_V_per_m2": 7.39, "asymmetry": 0.92, "Vzz_axis": "along c"}}}, "structure": {"cell": {"a": 9.548, "c": 3.111}, "sites": [["Nb", "1a", 0, 0, 0], ["Nb", "6j", 0.0863, 0.3629, 0], ["Ru", "6k", 0.1543, 0.6404, 0.5], ["B", "2c", "1/3", "2/3", 0], ["B", "6k", 0.0653, 0.8467, 0.5]], "relaxed_in": "r²SCAN", "starting_structure": "a calculated one from the Materials Project"}, "ground_state": {"method": "r²SCAN", "program": "dft", "energy_above_hull_meV_per_atom": 0, "magnetic_order": "none"}, "notes_on_the_results": {"notes": ["By Löwdin's projections, Ru's d orbitals hold 7.21 electrons, and dxy + dx²−y² − (dxz + dyz)/2 − dz² is +0.06, with z along the axis of Vzz. These counts move charge from anions to cations, so they compare only between sites with like neighbours, and to about 0.03 electron. A positive imbalance makes Vzz more positive, but uneven p orbitals, which aren't counted, often outweigh it."]}, "run_times": {"this_property": ["r²SCAN single point with electric field gradients, 2 runs (21 atoms): 8 s (432 k-points) and 13 s (980 k-points) on 16 vCPUs (AMD EPYC).", "r²SCAN single point (21 atoms, 432 k-points): 13 s on 16 vCPUs (AMD EPYC).", "Together these used 9.1 vCPU-minutes."]}}